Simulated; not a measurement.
{"formula": "K2ZnSi", "space_group": "Cmcm", "property": "band gap under pressure", "method": {"name": "r²SCAN, from cells of slightly less and more volume with the shape and atoms relaxed, at 0 K", "program": "dft", "known_error": "In our tests of r²SCAN on nine mostly stiff crystals without moments, the gap's dE/d ln V was on average 1.0 eV from the measured one and its dE/dP 7 meV per GPa, though a soft crystal's error per GPa can be many times that."}, "caution": "Some of these results are doubtful; see the notes after them.", "structure": {"cell": {"a": 10.407, "b": 7.749, "c": 6.054}, "sites": [["K", "8g", 0.168, 0.3564, 0.25], ["Zn", "4a", 0, 0, 0], ["Si", "4c", 0, 0.7679, 0.25]], "relaxed_in": "r²SCAN", "starting_structure": "a calculated one from the Alexandria database"}, "values": {"gap_slope_with_pressure_meV_per_GPa": -49.4, "gap_slope_with_log_volume_eV": 0.94, "least_direct_gap_slope_with_log_volume_eV": 1.17, "hydrostatic_bulk_modulus_GPa": 19.1}, "ground_state": {"method": "r²SCAN", "program": "dft", "energy_above_hull_meV_per_atom": 0, "band_gap_eV": 0.54, "magnetic_order": "none"}, "notes_on_the_results": {"notes": ["With 2% less and more volume (steps of 0.02 in ln V), and the shape and atoms relaxed, the pressure changes by +0.40 and −0.36 GPa, which is a bulk modulus of 19.1 GPa. Each 1% of volume changes a by 0.37%, b by 0.23% and c by 0.39%.", "The r²SCAN gap changes by −19 meV when squeezed and by +19 meV when stretched, so dE/d ln V is 0.94 eV and dE/dP is −49.4 meV per GPa.", "The least direct gap changes by −24 meV when squeezed and by +23 meV when stretched, so its dE/d ln V is 1.17 eV and its dE/dP is −61.0 meV per GPa.", "A slope of under 1 eV in the volume is within the method's error, so even its sign is unsure.", "The remaining notes are on the crystal's structure and ground state.", "At its size, the gap in r²SCAN is typically 20 to 40% too narrow, by our tests, and can be under half the real one."]}, "run_times": {"this_property": ["r²SCAN relaxation in a fixed cell, 6 runs (8 atoms, 150 k-points): from 5 s (2 steps) to 12 s (3 steps) on 16 vCPUs (Intel Xeon), summing to 48 s.", "r²SCAN single point with band energies, 3 runs (8 atoms, 105 k-points, bands at 60 k-points): 15 to 16 s each on 4 vCPUs (Intel Xeon), summing to 47 s.", "Together these used 16 vCPU-minutes."]}}